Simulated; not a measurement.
{"formula": "LaScO3", "space_group": "I4/mcm", "property": "band gap under pressure", "method": {"name": "r²SCAN, from cells of slightly less and more volume with the shape and atoms relaxed, at 0 K", "program": "dft", "known_error": "In our tests of r²SCAN on nine mostly stiff crystals without moments, the gap's dE/d ln V was on average 1.0 eV from the measured one and its dE/dP 7 meV per GPa, though a soft crystal's error per GPa can be many times that."}, "notes": ["The remaining notes are on the crystal's structure and ground state.", "The gap in r²SCAN is typically 20 to 30% too narrow, by our tests."], "caution": "Some of these results are doubtful; see the notes after them.", "structure": {"cell": {"a": 5.692, "c": 8.142}, "sites": [["La", "4b", 0, 0.5, 0.25], ["Sc", "4c", 0, 0, 0], ["O", "4a", 0, 0, 0.25], ["O", "8h", 0.1774, 0.6774, 0]], "relaxed_in": "r²SCAN", "starting_structure": "a calculated one from the Alexandria database"}, "values": {"gap_slope_with_pressure_meV_per_GPa": -2.5, "gap_slope_with_log_volume_eV": 0.42, "least_direct_gap_slope_with_log_volume_eV": 0.42, "hydrostatic_bulk_modulus_GPa": 165}, "ground_state": {"method": "r²SCAN", "program": "dft", "energy_above_hull_meV_per_atom": 49, "band_gap_eV": 3.75, "magnetic_order": "none"}, "notes_on_the_results": {"notes": ["With 2% less and more volume (steps of 0.02 in ln V), and the shape and atoms relaxed, the pressure changes by +3.46 and −3.16 GPa, which is a bulk modulus of 165 GPa. Each 1% of volume changes a by 0.41% and c by 0.19%.", "The r²SCAN gap changes by −9 meV when squeezed and by +7 meV when stretched, so dE/d ln V is 0.42 eV and dE/dP is −2.5 meV per GPa.", "The gap stays direct, so the least direct gap has nearly the same slope.", "A small strain leads to a lower energy, so the structure may be unstable, and these results are for it with its symmetry kept.", "A slope of under 1 eV in the volume is within the method's error, so even its sign is unsure.", "The remaining notes are on the crystal's structure and ground state.", "The crystal lies 49 meV per atom above another structure of this formula, a measured one (COD 1532823) in space group Pnma."]}, "run_times": {"this_property": ["r²SCAN relaxation in a fixed cell, 5 runs (10 atoms, 7×7×7 k-mesh): from 5 s (1 step) to 8 s (3 steps) on 16 vCPUs (AMD EPYC), summing to 33 s.", "r²SCAN single point with band energies, 3 runs (10 atoms, 75 k-points, bands at 37 k-points): 6 s each on 4 vCPUs (AMD EPYC), summing to 18 s.", "Together these used 10 vCPU-minutes."]}}